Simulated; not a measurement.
{"formula": "Ca3GdSb3", "space_group": "Cc", "property": "Mössbauer parameters", "of": {"nucleus": "121Sb"}, "method": {"name": "r²SCAN+rVV10", "program": "dft", "known_error": "In our tests its isomer shifts missed 16 measured ones by 0.5 mm/s on average, and its quadrupole couplings missed 83 measured ones of various elements, three of them Sb's, by 10% in the median."}, "notes": ["The parameters are for atoms at rest. Velocities are for the γ ray of 37.13 keV. The coupling is eQVzz, for the ground level's tabulated quadrupole moment Q of −543 mb (Stone, IAEA, INDC(NDS)-0833, 2021). A site's number counts its element's sites in the structure's order.", "The hyperfine field rests on the calculated magnetic order, leaves out its orbital and dipolar parts, and isn't given as a value. At Sb in Pd₂MnSb it was 15% too large (Phys. Rev. C 13, OSTI 7362589).", "The isomer shift is against InSb, from the density at the nucleus by a straight line that is fitted to the measured shifts of 16 sites. In our tests that line put InSb itself at +0.47 mm/s, and not at zero. How well it ranks similar crystals hasn't been tested.", "Spin–orbit coupling is left out, which can move the gradients at and beside Gd and Sb. In our tests it moved some heavy elements' by next to nothing, and Bi's in Bi₂Se₃ by over half.", "The gradients are those of the magnetic state, whose order, uneven filling of the orbitals or slight distortion can give a site a gradient or an asymmetry that the structure's symmetry forbids.", "The remaining notes are on the crystal's structure and ground state.", "Without spin–orbit coupling, a narrow gap in r²SCAN+rVV10 of a compound of Sb, Te, Hg or Tl can be too wide as well as too narrow.", "With spin–orbit coupling a gap in r²SCAN+rVV10 is usually too narrow, so it needn't be nearer the real one than the gap without.", "r²SCAN+rVV10 can choose the wrong magnetic order, or give one to a crystal that really has none."], "structure": {"cell": {"a": 9.401, "b": 13.217, "c": 8.162, "beta": 125.14}, "sites": [["Ca", "4a", 0, 0.0007, 0], ["Ca", "4a", 0.101, 0.2483, 0.2127], ["Ca", "4a", 0.3149, 0.1791, 0.8486], ["Gd", "4a", 0.0691, 0.4267, 0.854], ["Sb", "4a", 0.2431, 0.3794, 0.6043], ["Sb", "4a", 0.3162, 0.0608, 0.4823], ["Sb", "4a", 0.4287, 0.3106, 0.2246]], "relaxed_in": "r²SCAN+rVV10", "starting_structure": "a guess, made by putting other elements into another crystal's structure, and relaxing or resizing it with learned potentials"}, "values": {"sites": {"Sb1": {"isomer_shift_mm_per_s": 1.45, "quadrupole_coupling_mm_per_s": -2.99, "Vzz_1e21_V_per_m2": 6.81, "asymmetry": 0.52, "Vzz_axis": "at 86° to its shortest bond (to Gd)", "contact_hyperfine_field_T": null}, "Sb2": {"isomer_shift_mm_per_s": 1.46, "quadrupole_coupling_mm_per_s": -2.88, "Vzz_1e21_V_per_m2": 6.57, "asymmetry": 0.04, "Vzz_axis": "at 87° to its shortest bond (to Gd)", "contact_hyperfine_field_T": null}, "Sb3": {"isomer_shift_mm_per_s": 1.46, "quadrupole_coupling_mm_per_s": -2.94, "Vzz_1e21_V_per_m2": 6.71, "asymmetry": 0.04, "Vzz_axis": "at 80° to its shortest bond (to Ca)", "contact_hyperfine_field_T": null}}, "mean_isomer_shift_mm_per_s": 1.46}, "ground_state": {"method": "r²SCAN+rVV10", "program": "dft", "energy_above_hull_meV_per_atom": 0, "magnetic_order": "antiferromagnetic"}, "notes_on_the_results": {"notes": ["At Sb1 the calculation gives a contact hyperfine field of size 1.9 T.", "At Sb2 the calculation gives a contact hyperfine field of zero.", "At Sb3 the calculation gives a contact hyperfine field of zero.", "By Löwdin's projections, Sb1's valence shell holds 1.56 s and 4.15 p electrons, of which the p orbital along the axis of Vzz holds 1.36 electrons, and the two across it 1.40 each on average; Sb2's valence shell holds 1.55 s and 4.14 p electrons, of which the p orbital along the axis of Vzz holds 1.37 electrons, and the two across it 1.38 each on average; Sb3's valence shell holds 1.56 s and 4.17 p electrons, of which the p orbital along the axis of Vzz holds 1.35 electrons, and the two across it 1.41 each on average. These counts move charge from anions to cations, so they compare only between sites with like neighbours, and to about 0.03 electron. In our tests an imbalance of under 0.2 electron followed the gradient poorly. In a few test crystals an s electron was worth about −19 mm/s of shift, and a p electron +1."]}, "run_times": {"this_property": ["r²SCAN+rVV10 single point with electric field gradients (14 atoms, 96 k-points, spin-polarised): 62 s on 16 vCPUs (AMD EPYC).", "r²SCAN+rVV10 single point (14 atoms, 96 k-points, spin-polarised): 2.8 min on 16 vCPUs (Intel Xeon).", "Together these used 62 vCPU-minutes."]}}